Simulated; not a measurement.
{"material": "amorphous In₅₈Sn₂₇Ga₁₅ oxide", "family": "amorphous oxide semiconductors", "design": {"base": "In", "second": "Sn", "second_percent": 27, "third": "Ga", "third_percent": 15, "fourth": null, "fourth_percent": 0}, "nominal_atomic_percent": {"Ga": 5.69, "In": 22.01, "O": 62.05, "Sn": 10.25}, "method": "One cell of this glass, which learned potentials quenched from the melt and DFT then relaxed. One cell's values scatter about the glass's. Springs kept the hot anions from pairing. So fast a quench leaves more disorder than a real glass has, and the composition may really crystallise or unmix. VASP then calculated the cells in r²SCAN+rVV10 at one k-point, without spin. A cell counts as relaxed if no force is over 0.15 eV/Å. A learned potential proposes how the ions follow a strain or a field, and directions in which it slides are pinned. That can leave one cell's modulus a fifth too high. The moduli are Voigt's averages, an upper bound. Neighbours are counted within 1.32 times the cation's usual distance to its three nearest anions, and their means are over the cations. The mean bond length averages each kind of bond's median. The formation energy is from the elements' crystals and molecules, whose runs had their own cutoff and k-meshes, with no correction. The electrons' responses are plain r²SCAN's. ε∞ is from our DFT code, by perturbation theory on a 3×3×3 mesh, with the cells as VASP had relaxed them. The ions' part of κ is VASP's, with Born charges from a finite field at one k-point. The spectrum is VASP's, of independent electrons on a 3×3×3 mesh, with the empty bands raised by HSE06's shift. Tauc's line is fitted where α is 30,000 to 200,000 per cm, and no gap is given where it ends well below the cells' lowest transitions. The index is at 633 nm, from our DFT code's ε∞, with that spectrum's dispersion.", "check_against_measurements": {"summary": "Against measurements on dense films and bulk glasses of oxides and oxynitrides, this method's mean error, and its root-mean-square error in a change, were: density 1% low and 5% (45 cases); Young's modulus 18% low and 21% (29 cases); index 1% high and 3% (34 cases); dielectric constant κ 3% low and 37% (76 cases); Tauc gap 13% low and 23% (31 cases, and 1 with no value). Over amorphous materials of all sorts, they were 1% high and 2% for 50 bond lengths, and 1% high and 13% for 53 coordination numbers. No formation energy or thermal conductivity was compared. Those cases had ε∞ from VASP's finite field at one k-point, so the index and κ with our DFT code's ε∞ haven't been compared with measurements.", "properties": {"density": {"bar": "met", "least_change_taken_as_resolved": "12%"}, "Young's modulus": {"bar": "missed, with an error in a change of 21% (23% among films), against a bar of 11% and 64% for predicting no change", "least_change_taken_as_resolved": "26%"}, "refractive index": {"bar": "missed, with an error in a change of 4.1% among films, against a bar of 3.5% and 19% for predicting no change", "least_change_taken_as_resolved": "7%"}, "dielectric constant κ": {"bar": "missed, with an error in a change of 37% (45% among films), against a bar of 15% and 90% for predicting no change", "least_change_taken_as_resolved": "57%"}, "mean bond length": {"bar": "missed, with an error in a change of 2.7% among films, against a bar of 2% and 22% for predicting no change", "least_change_taken_as_resolved": "4%"}, "mean coordination number": {"bar": "missed, with an error in a change of 13% (15% among films), against a bar of 10% and 69% for predicting no change", "least_change_taken_as_resolved": "17%"}}}, "atoms_in_the_cell": {"Ga": 6, "In": 22, "O": 62, "Sn": 10}, "density_g_per_cm3": 6.736, "youngs_modulus_gpa": 125.165, "mean_coordination": 5.579, "mean_bond_length_angstrom": 2.095, "formation_energy_ev_per_atom": -1.816, "static_dielectric_constant": 15.893, "refractive_index": 2.164, "bulk_modulus_gpa": 119.46, "shear_modulus_gpa": 47.219, "electronic_dielectric_constant": 4.417, "hse06_gap_between_levels_at_gamma_ev": 2.31, "failures": [], "structure_from_the_learned_potential": {"cubic_cell_side_angstrom": 10.816, "positions_angstrom": {"Ga": [[5.455, 8.128, 7.137], [4.04, 9.249, 1.574], [9.701, 9.558, 6.966], [5.935, 7.144, 0.454], [1.665, 3.016, 8.364], [2.684, 6.793, 3.355]], "In": [[6.407, 1.276, 2.897], [2.47, 8.63, 5.988], [10.428, 4.526, 3.739], [1.005, 1.141, 6.04], [7.165, 0.591, 7.149], [0.085, 7.408, 1.021], [5.19, 4.137, 1.93], [4.465, 4.901, 9.285], [0.21, 6.441, 8.489], [6.109, 3.639, 6.84], [9.138, 1.118, 4.394], [2.538, 3.231, 3.295], [9.898, 1.486, 9.544], [10.111, 8.299, 4.076], [2.197, 1.364, 0.481], [0.949, 9.643, 9.025], [7.943, 5.078, 9.715], [6.24, 9.004, 3.697], [7.923, 6.267, 2.702], [5.867, 0.737, 10.754], [9.663, 3.743, 6.754], [2.564, 4.743, 6.146]], "O": [[10.464, 2.643, 5.038], [10.637, 3.782, 1.804], [4.569, 4.201, 5.609], [5.118, 1.555, 6.816], [10.647, 5.708, 10.44], [8.006, 7.732, 4.354], [1.846, 7.597, 7.768], [1.598, 1.473, 2.528], [2.547, 2.438, 5.285], [9.932, 8.381, 8.545], [5.952, 10.805, 8.747], [6.582, 5.694, 6.333], [8.542, 10.551, 5.864], [9.296, 1.161, 0.854], [1.205, 3.011, 10.155], [3.935, 5.349, 3.182], [1.718, 6.312, 1.795], [7.187, 7.08, 9.911], [3.296, 3.832, 7.953], [0.014, 10.704, 4.478], [7.313, 8.37, 7.461], [9.959, 7.878, 6.095], [1.298, 8.056, 10.308], [3.042, 9.705, 9.256], [2.447, 10.088, 1.409], [7.37, 10.08, 10.815], [8.826, 10.669, 8.491], [2.651, 5.708, 9.949], [0.699, 10.039, 6.961], [6.468, 2.449, 1.1], [10.747, 2.187, 7.741], [5.56, 7.814, 5.297], [8.184, 2.511, 3.18], [8.0, 4.938, 1.057], [7.852, 2.526, 6.616], [9.175, 5.169, 5.238], [0.813, 4.634, 7.395], [8.803, 3.158, 10.023], [2.73, 10.602, 4.825], [4.607, 2.341, 3.403], [10.602, 9.352, 2.265], [4.232, 9.552, 6.883], [5.318, 5.423, 0.331], [4.63, 6.965, 8.337], [2.323, 1.278, 7.77], [1.483, 8.319, 4.044], [2.986, 3.543, 1.27], [9.249, 8.455, 0.29], [6.483, 5.02, 3.453], [6.283, 4.063, 8.842], [5.841, 0.126, 4.61], [3.192, 6.658, 5.336], [6.721, 7.795, 1.966], [9.98, 6.551, 2.809], [0.604, 0.347, 10.296], [4.06, 8.197, 3.054], [5.325, 10.575, 1.781], [1.564, 4.844, 4.242], [4.473, 8.194, 0.117], [3.98, 1.37, 10.116], [9.022, 5.613, 7.906], [7.952, 10.459, 3.046]], "Sn": [[1.489, 10.342, 3.141], [5.176, 5.895, 4.749], [3.1, 7.678, 9.485], [8.908, 10.101, 1.341], [4.171, 1.201, 5.063], [8.117, 8.806, 9.395], [4.003, 0.345, 8.283], [8.716, 3.066, 1.254], [1.415, 4.702, 0.498], [8.265, 6.739, 6.224]]}}, "structure_relaxed_by_dft": {"cubic_cell_side_angstrom": 10.809, "positions_angstrom": {"Ga": [[5.456, 8.117, 7.132], [4.042, 9.237, 1.569], [9.702, 9.538, 6.956], [5.943, 7.151, 0.452], [1.663, 3.007, 8.35], [2.671, 6.78, 3.352]], "In": [[6.397, 1.276, 2.895], [2.461, 8.624, 5.994], [10.419, 4.531, 3.736], [1.002, 1.139, 6.036], [7.162, 0.583, 7.14], [0.077, 7.399, 1.017], [5.183, 4.132, 1.929], [4.465, 4.896, 9.292], [0.195, 6.428, 8.461], [6.099, 3.642, 6.844], [9.127, 1.119, 4.393], [2.529, 3.236, 3.297], [9.898, 1.493, 9.548], [10.109, 8.303, 4.078], [2.2, 1.363, 0.483], [0.938, 9.641, 9.032], [7.95, 5.081, 9.711], [6.247, 9.009, 3.7], [7.923, 6.275, 2.703], [5.87, 0.738, 10.74], [9.649, 3.728, 6.744], [2.561, 4.75, 6.151]], "O": [[10.454, 2.641, 5.026], [10.622, 3.786, 1.798], [4.562, 4.193, 5.599], [5.113, 1.562, 6.826], [10.633, 5.702, 10.419], [8.006, 7.743, 4.358], [1.849, 7.563, 7.762], [1.579, 1.478, 2.533], [2.539, 2.443, 5.29], [9.929, 8.369, 8.544], [5.956, 10.783, 8.737], [6.564, 5.697, 6.334], [8.533, 10.531, 5.854], [9.301, 1.171, 0.874], [1.19, 3.001, 10.144], [3.918, 5.323, 3.178], [1.7, 6.289, 1.793], [7.195, 7.085, 9.895], [3.3, 3.836, 7.951], [0.008, 10.692, 4.482], [7.32, 8.366, 7.453], [9.974, 7.844, 6.093], [1.308, 8.062, 10.323], [3.033, 9.693, 9.243], [2.455, 10.097, 1.415], [7.383, 10.099, 10.806], [8.83, 10.668, 8.485], [2.652, 5.696, 9.958], [0.714, 10.02, 6.953], [6.466, 2.451, 1.092], [10.732, 2.167, 7.727], [5.557, 7.819, 5.285], [8.17, 2.513, 3.181], [7.997, 4.947, 1.061], [7.84, 2.519, 6.599], [9.148, 5.156, 5.227], [0.803, 4.619, 7.382], [8.798, 3.163, 10.016], [2.743, 10.598, 4.813], [4.6, 2.341, 3.397], [10.605, 9.357, 2.262], [4.227, 9.545, 6.881], [5.326, 5.422, 0.338], [4.63, 6.95, 8.338], [2.324, 1.269, 7.762], [1.484, 8.315, 4.041], [2.982, 3.529, 1.257], [9.246, 8.456, 0.288], [6.474, 5.035, 3.446], [6.285, 4.061, 8.846], [5.844, 0.137, 4.622], [3.192, 6.659, 5.341], [6.743, 7.822, 1.959], [9.977, 6.556, 2.815], [0.598, 0.343, 10.313], [4.067, 8.163, 3.042], [5.329, 10.568, 1.783], [1.556, 4.855, 4.249], [4.477, 8.197, 0.099], [3.981, 1.36, 10.11], [9.01, 5.604, 7.892], [7.949, 10.457, 3.049]], "Sn": [[1.491, 10.343, 3.144], [5.163, 5.896, 4.741], [3.09, 7.664, 9.478], [8.913, 10.103, 1.344], [4.17, 1.216, 5.071], [8.119, 8.814, 9.39], [4.003, 0.335, 8.28], [8.701, 3.071, 1.256], [1.405, 4.69, 0.491], [8.257, 6.731, 6.216]]}}, "run_times": ["r²SCAN response to a field in our DFT code, 4 runs (100 to 103 atoms): 29 to 32 s each on one H100."]}